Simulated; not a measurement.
{"material": "amorphous SiO₂/largely crystalline HfO₂ with an oxide layer of 75% Ga and 25% Y", "family": "dipole layers between amorphous silica and largely crystalline hafnia", "design": {"dopant": "Ga", "codopant": "Y", "share": 25}, "added_cations_1e14_per_cm2": {"Ga": 5.44, "Y": 1.81}, "method": "Learned potentials made this structure. NEP89 quenched the two films, and PET-MAD relaxed them, and then, with every mass set to 25 u, melted the middle of the stack at 5000 K, held it at 3200 K for 4.5 ps, cooled it to 1400 K in 9 ps and then to 100 K, and relaxed it. r²SCAN at 500 eV (PAW, Γ point, dipole correction) then relaxed it for up to 12 steps, towards 0.12 eV/Å. Atoms tagged 0 stayed where the potentials put them, and those tagged 2 moved as one body. The undoped stacks' and crystalline oxides' values were calculated beforehand in the DFT code, with the same PAW files. A threshold shift is the vacuum step of a blank, which is the same stack with a layer of HfO₂, less this stack's.", "check_against_measurements": "This method missed its check: for six elements, differences between mean shifts were 0.32 V off, where 0.25 was allowed and predicting no change gives 0.44. That supports a large change's direction, and not its size. The other quantities are unchecked. No measured shift was compared for Ga. Measured with Y alone, in other stacks: −0.14 V for 0.1 nm of its oxide, and −0.22 V for 0.7 nm (Zheng et al., IEEE Transactions on Electron Devices, 2022).", "limits": "There is no silicon channel, gate metal or fixed charge, and the layer was put at the interface by hand. The potentials have no explicit long-range electrostatics. PET-MAD's energies favour large dipoles more than r²SCAN's do, so it probably exaggerates differences between layers. The slab's free faces can set its gap. The melt's height is fixed by an assumed volume for each oxide, which the added thickness mostly repeats.", "note": "This is one small glass. Its step scatters from glass to glass by 0.6 to 1.2 V, depending on the layer, so only the mean of many is a prediction. A state's shares are as the DFT code divides it among the atoms, and another division would give other shares.", "zero_of_the_shifts": "The blank only adds HfO₂ to HfO₂, which should shift nothing, yet its vacuum step lies 0.26 ± 0.05 V from that of the stack with no layer, for an unknown cause. So the zero of these shifts is unsure by about that much, and those from the blank were mostly more negative than the measured ones. This layer's mean shift is negative from the blank and positive from the stack with no layer, so the calculation doesn't show which way it moves a threshold.", "threshold_shift_of_all_cells_V": {"mean": -0.03, "standard_error": 0.063, "cells": 128, "mean_from_the_stack_with_no_layer": 0.234}, "r2SCAN": {"vacuum_step_hafnia_less_silica_eV": -0.687, "slab_gap_eV": 4.133, "highest_filled_state_shares": {"Si": 0.0, "O": 0.95, "Hf": 0.04, "Ga": 0.0, "Y": 0.0}, "lowest_empty_state_shares": {"Si": 0.01, "O": 0.56, "Hf": 0.2, "Ga": 0.21, "Y": 0.02}, "threshold_shift_V": -0.709, "largest_force_left_eV_per_angstrom": 0.118, "dopants": {"Ga": {"effective_coordination_number": 3.91, "oxygen_bond_angstrom": 1.847, "share_of_its_oxygens_on_Si": 0.19, "share_of_its_oxygens_on_Hf": 0.76}, "Y": {"effective_coordination_number": 4.18, "oxygen_bond_angstrom": 2.253, "share_of_its_oxygens_on_Si": 0.67, "share_of_its_oxygens_on_Hf": 0.44}}, "Si_O_Si_bridges": 43, "oxygens_on_one_Si": 10, "O_O_bonds": 0}, "structure_from_the_learned_potentials": {"cell_angstrom": [10.5, 10.5, 29.0], "elements": "Si O O Si O O O O O O O O O O Si O O O O Si O Si O Si O O O Si O O Si O Si Si O O O O O Si O O Si Si Si Si Si O O O O O O Si Si O O O Si Si Si Si O O O O O O Si Si O O O O Hf O O Hf Hf O O Hf O O O O O Hf Hf O O Hf Hf O O Hf O O O O O Hf O O O Hf Hf Hf O O Hf O O O Hf O O O O O O O O Hf O Hf Hf Hf Hf O O O O O O O O Hf Hf Hf Hf O O O Ga O O O O O Ga O Ga Ga O Y O O Ga O O Ga Y O", "tags": "10011111001101001000000010101101100110010001010000011001001111001111100122122122222111111222112121112121222112121222112211221121211122121222111111111111111111111111", "positions_angstrom": [[5.6, 4.991, 10.074], [6.033, 1.217, 6.529], [3.886, 8.082, 8.845], [9.396, 0.947, 14.761], [1.374, 9.22, 12.475], [0.88, 6.679, 12.096], [9.979, 0.417, 10.337], [6.945, 4.194, 10.557], [4.447, 2.524, 8.255], [1.002, 2.716, 5.492], [3.68, 2.49, 12.631], [6.724, 1.584, 10.557], [8.086, 0.843, 8.214], [1.503, 8.004, 9.995], [3.244, 1.565, 8.785], [6.092, 9.52, 8.061], [2.015, 4.282, 11.43], [9.304, 9.105, 8.264], [6.905, 5.936, 6.257], [1.547, 9.244, 6.096], [5.449, 5.414, 8.508], [9.769, 4.477, 8.724], [0.288, 3.91, 7.624], [2.596, 6.413, 6.219], [6.357, 10.377, 12.699], [10.462, 9.365, 5.816], [7.79, 9.726, 10.417], [6.982, 0.121, 7.231], [4.206, 5.527, 12.975], [4.375, 4.042, 10.473], [2.14, 1.703, 6.107], [10.285, 4.479, 12.716], [4.686, 6.828, 12.191], [4.805, 9.402, 9.032], [7.857, 9.764, 6.163], [8.878, 3.198, 9.29], [3.382, 7.715, 11.773], [8.753, 5.523, 8.034], [1.642, 5.239, 5.621], [3.253, 3.237, 11.27], [5.622, 3.816, 6.356], [9.032, 7.354, 6.2], [8.516, 5.862, 6.47], [6.554, 0.036, 11.1], [4.952, 2.414, 6.705], [9.942, 1.136, 11.836], [9.152, 8.893, 6.628], [4.192, 6.049, 6.199], [2.104, 0.169, 5.555], [2.278, 7.878, 5.514], [9.487, 4.816, 5.609], [2.83, 1.955, 10.29], [4.328, 6.128, 15.772], [5.515, 5.344, 6.872], [2.284, 7.912, 8.596], [5.206, 9.781, 10.558], [2.138, 6.531, 7.774], [2.01, 1.713, 7.743], [8.847, 10.289, 9.298], [1.802, 7.935, 11.587], [0.636, 5.136, 11.526], [7.834, 2.837, 10.502], [3.814, 0.082, 8.623], [1.738, 9.137, 7.699], [10.473, 5.16, 10.037], [9.5, 0.245, 13.201], [5.52, 6.393, 10.868], [4.453, 9.715, 14.462], [5.874, 9.216, 13.793], [0.465, 4.179, 6.034], [3.65, 2.209, 5.757], [5.648, 7.816, 13.017], [7.244, 10.163, 23.442], [1.996, 3.152, 23.459], [7.415, 8.322, 19.272], [1.996, 10.157, 23.447], [4.44, 6.649, 23.508], [1.95, 8.602, 19.299], [5.869, 3.152, 21.968], [9.684, 3.156, 23.505], [7.244, 3.159, 23.435], [0.624, 10.157, 21.975], [9.685, 6.659, 23.499], [0.594, 5.132, 17.906], [3.954, 3.223, 16.381], [10.428, 2.193, 14.909], [6.298, 7.576, 17.461], [7.256, 3.063, 16.107], [7.327, 4.961, 19.377], [1.996, 6.659, 23.458], [4.44, 3.147, 23.503], [0.626, 3.158, 21.984], [2.078, 4.849, 19.385], [1.408, 2.386, 17.521], [10.009, 4.907, 21.69], [4.76, 3.111, 18.253], [2.032, 8.405, 21.495], [3.975, 1.118, 18.014], [6.122, 10.032, 19.624], [6.53, 1.954, 17.677], [7.28, 8.406, 21.49], [2.928, 9.582, 16.122], [10.007, 8.408, 21.684], [3.676, 8.582, 17.874], [2.035, 4.909, 21.502], [8.538, 8.407, 23.072], [3.288, 1.4, 23.08], [7.668, 1.468, 19.344], [1.766, 8.37, 15.273], [7.282, 4.915, 21.486], [2.188, 1.329, 19.273], [4.439, 10.149, 23.506], [0.692, 10.22, 19.821], [9.685, 10.157, 23.498], [8.535, 1.407, 23.069], [7.279, 1.408, 21.484], [3.277, 3.047, 19.592], [8.606, 6.509, 18.857], [10.008, 1.41, 21.685], [4.752, 1.4, 21.684], [3.207, 10.134, 19.984], [6.213, 6.662, 19.888], [4.758, 4.903, 21.693], [3.288, 8.399, 23.081], [6.106, 3.15, 19.886], [4.224, 4.536, 14.696], [8.536, 4.907, 23.072], [9.981, 10.037, 17.973], [5.87, 10.153, 21.973], [0.783, 3.148, 19.83], [8.801, 4.086, 16.751], [2.466, 0.798, 15.074], [2.032, 1.412, 21.496], [4.756, 8.401, 21.69], [9.238, 1.435, 17.908], [7.246, 6.658, 23.452], [8.606, 10.121, 19.614], [0.626, 6.658, 21.981], [5.875, 6.653, 21.978], [3.291, 4.9, 23.086], [10.122, 3.286, 18.021], [1.674, 10.266, 17.621], [8.282, 9.015, 17.538], [0.35, 8.146, 18.042], [9.978, 6.594, 17.55], [7.137, 8.955, 14.763], [1.434, 6.696, 19.894], [6.199, 4.652, 17.692], [6.097, 3.923, 14.818], [0.9, 1.711, 12.33], [5.004, 6.239, 17.434], [7.939, 1.518, 15.081], [7.611, 7.969, 16.183], [2.308, 2.427, 15.94], [9.269, 7.121, 15.85], [2.885, 0.497, 12.977], [9.903, 10.181, 15.683], [2.148, 3.726, 14.606], [4.546, 10.027, 18.76], [8.833, 2.334, 11.716], [3.802, 5.295, 18.496], [0.704, 3.203, 13.591], [10.44, 8.51, 14.332], [8.618, 3.344, 19.46]]}, "structure_after_r2SCAN": {"cell_angstrom": [10.5, 10.5, 29.0], "elements": "Si O O Si O O O O O O O O O O Si O O O O Si O Si O Si O O O Si O O Si O Si Si O O O O O Si O O Si Si Si Si Si O O O O O O Si Si O O O Si Si Si Si O O O O O O Si Si O O O O Hf O O Hf Hf O O Hf O O O O O Hf Hf O O Hf Hf O O Hf O O O O O Hf O O O Hf Hf Hf O O Hf O O O Hf O O O O O O O O Hf O Hf Hf Hf Hf O O O O O O O O Hf Hf Hf Hf O O O Ga O O O O O Ga O Ga Ga O Y O O Ga O O Ga Y O", "tags": "10011111001101001000000010101101100110010001010000011001001111001111100122122122222111111222112121112121222112121222112211221121211122121222111111111111111111111111", "positions_angstrom": [[5.604, 5.023, 10.071], [6.033, 1.217, 6.529], [3.886, 8.082, 8.845], [9.277, 0.927, 14.602], [1.322, 9.29, 12.353], [0.917, 6.7, 12.071], [10.006, 0.449, 10.256], [6.944, 4.234, 10.567], [4.447, 2.524, 8.255], [1.002, 2.716, 5.492], [3.673, 2.608, 12.624], [6.7, 1.626, 10.496], [8.086, 0.843, 8.214], [1.457, 7.997, 9.956], [3.244, 1.565, 8.785], [6.092, 9.52, 8.061], [1.975, 4.294, 11.326], [9.304, 9.105, 8.264], [6.905, 5.936, 6.257], [1.547, 9.244, 6.096], [5.449, 5.414, 8.508], [9.769, 4.477, 8.724], [0.288, 3.91, 7.624], [2.596, 6.413, 6.219], [6.306, 10.478, 12.65], [10.462, 9.365, 5.816], [7.806, 9.77, 10.424], [6.982, 0.121, 7.231], [4.061, 5.611, 12.783], [4.368, 4.068, 10.418], [2.14, 1.703, 6.107], [10.207, 4.524, 12.602], [4.647, 6.917, 12.099], [4.805, 9.402, 9.032], [7.857, 9.764, 6.163], [8.873, 3.214, 9.284], [3.382, 7.867, 11.688], [8.753, 5.523, 8.034], [1.642, 5.239, 5.621], [3.243, 3.297, 11.235], [5.622, 3.816, 6.356], [9.032, 7.354, 6.2], [8.516, 5.862, 6.47], [6.552, 0.09, 11.064], [4.952, 2.414, 6.705], [9.936, 1.15, 11.753], [9.152, 8.893, 6.628], [4.192, 6.049, 6.199], [2.104, 0.169, 5.555], [2.278, 7.878, 5.514], [9.487, 4.816, 5.609], [2.868, 1.941, 10.31], [4.236, 6.078, 15.512], [5.515, 5.344, 6.872], [2.284, 7.912, 8.596], [5.219, 9.802, 10.539], [2.138, 6.531, 7.774], [2.01, 1.713, 7.743], [8.853, 10.301, 9.279], [1.787, 7.981, 11.54], [0.623, 5.178, 11.471], [7.815, 2.87, 10.489], [3.814, 0.082, 8.623], [1.738, 9.137, 7.699], [10.469, 5.229, 9.984], [9.454, 0.216, 13.052], [5.516, 6.446, 10.812], [4.398, 9.743, 14.329], [5.837, 9.276, 13.699], [0.465, 4.179, 6.034], [3.65, 2.209, 5.757], [5.639, 7.868, 12.926], [7.13, 10.147, 23.151], [1.882, 3.136, 23.168], [7.294, 8.308, 19.01], [1.882, 10.14, 23.156], [4.325, 6.633, 23.217], [1.865, 8.58, 19.028], [5.754, 3.136, 21.677], [9.569, 3.14, 23.214], [7.129, 3.143, 23.144], [0.509, 10.141, 21.684], [9.571, 6.643, 23.208], [0.499, 5.106, 17.615], [3.96, 3.156, 16.081], [10.288, 2.183, 14.773], [6.196, 7.544, 17.196], [7.116, 3.075, 15.828], [7.229, 4.945, 19.096], [1.882, 6.643, 23.167], [4.325, 3.131, 23.212], [0.511, 3.142, 21.693], [1.974, 4.81, 19.1], [1.348, 2.406, 17.27], [9.894, 4.891, 21.399], [4.659, 3.092, 17.999], [1.918, 8.388, 21.204], [3.859, 1.11, 17.737], [6.009, 10.016, 19.34], [6.43, 1.933, 17.409], [7.166, 8.39, 21.199], [2.828, 9.573, 15.899], [9.893, 8.392, 21.393], [3.58, 8.564, 17.612], [1.921, 4.893, 21.211], [8.424, 8.391, 22.781], [3.174, 1.383, 22.79], [7.574, 1.459, 19.058], [1.66, 8.372, 15.057], [7.168, 4.898, 21.195], [2.076, 1.314, 19.012], [4.325, 10.133, 23.215], [0.59, 10.198, 19.549], [9.571, 10.141, 23.207], [8.421, 1.391, 22.778], [7.165, 1.392, 21.193], [3.179, 3.02, 19.341], [8.516, 6.485, 18.596], [9.893, 1.394, 21.394], [4.638, 1.384, 21.393], [3.113, 10.124, 19.723], [6.094, 6.638, 19.596], [4.643, 4.887, 21.402], [3.174, 8.383, 22.79], [6.006, 3.147, 19.599], [4.142, 4.491, 14.43], [8.421, 4.891, 22.782], [9.876, 10.011, 17.741], [5.755, 10.137, 21.682], [0.668, 3.132, 19.539], [8.688, 4.061, 16.445], [2.373, 0.802, 14.845], [1.918, 1.396, 21.205], [4.642, 8.385, 21.399], [9.156, 1.41, 17.648], [7.131, 6.642, 23.16], [8.495, 10.11, 19.363], [0.512, 6.642, 21.69], [5.76, 6.637, 21.687], [3.177, 4.884, 22.795], [10.015, 3.259, 17.705], [1.573, 10.258, 17.375], [8.198, 8.968, 17.307], [0.266, 8.122, 17.778], [9.899, 6.571, 17.3], [7.122, 9.02, 14.622], [1.369, 6.667, 19.594], [6.113, 4.62, 17.393], [6.039, 3.951, 14.476], [0.87, 1.757, 12.24], [4.913, 6.202, 17.166], [7.807, 1.487, 14.853], [7.542, 7.912, 15.966], [2.282, 2.419, 15.726], [9.189, 7.084, 15.603], [2.872, 0.549, 12.798], [9.798, 10.162, 15.501], [2.022, 3.77, 14.47], [4.436, 10.031, 18.485], [8.805, 2.332, 11.681], [3.713, 5.22, 18.203], [0.571, 3.229, 13.505], [10.323, 8.499, 14.141], [8.524, 3.347, 19.152]]}, "run_times": ["melt and quench of 2 cells with the learned potential PET-MAD, 64 runs (164 atoms): 2,656 to 9,174 s each on 4 vCPUs (AMD EPYC, Intel Xeon).", "r²SCAN relaxation, 128 runs (164 atoms): 116 to 869 s each on 16 vCPUs (AMD EPYC, Intel Xeon).", "HSE06 single point, 4 runs (164 atoms): 796 to 1,583 s each on 16 vCPUs (Intel Xeon)."]}